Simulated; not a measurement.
{"formula": "SrAg3Sn", "space_group": "Cm", "property": "plasma frequency and Fermi velocity", "method": {"name": "r²SCAN", "program": "The DFT code and BoltzTraP2 26.3.1", "known_error": "In our tests on 28 metals, its plasma frequencies missed the measured ones by 13% in the median and were mostly too high, most of all in the magnets Fe and FeSn, at 1.7 and 2.6 times the measured."}, "notes": ["BoltzTraP2 interpolated the bands from 468 irreducible k-points. The sums over the Fermi surface are at 300 K, without spin–orbit coupling. The plasma frequency is Drude's, unscreened. All electrons are taken to have one mean free path λ, which isn't calculated. Correlations that make electrons heavier are left out."], "structure": {"cell": {"a": 7.208, "b": 6.876, "c": 6.126, "beta": 125.65}, "sites": [["Sr", "2a", 0, 0, 0], ["Ag", "2a", 0.3333, 0, 0.7328], ["Ag", "4b", 0.4954, 0.2147, 0.4919], ["Sn", "2a", 0.6689, 0, 0.2699]], "relaxed_in": "r²SCAN", "starting_structure": "a calculated one from the Alexandria database"}, "values": {"plasma_frequency_eV": 3.93, "rms_fermi_velocity_1e5_m_per_s": 6.49, "resistivity_times_mean_free_path_1e-16_ohm_m2": 22.5, "lowest_plasma_frequency_eV": 3.52, "highest_plasma_frequency_eV": 4.35, "resistivity_times_mean_free_path_along_best_axis_1e-16_ohm_m2": 18.2, "resistivity_times_mean_free_path_along_worst_axis_1e-16_ohm_m2": 28.3}, "ground_state": {"method": "r²SCAN", "program": "dft", "energy_above_hull_meV_per_atom": 97, "magnetic_order": "none"}, "notes_on_the_results": {"notes": ["The plasma frequency is 4.35 eV at 11° from [101], 3.87 along [10−1] and 3.52 along b, with a root mean square of 3.93. On their own k-mesh, these sums have 0.35 states per eV and atom at the Fermi level.", "The resistivity times λ is 18.2 × 10⁻¹⁶ Ω m² at 16° from the normal to the ab plane, 23.1 at 16° from a and 28.3 along b, with a harmonic mean of 22.5."]}, "run_times": {"this_property": ["r²SCAN single point with band energies (5 atoms, 384 k-points, bands at 172 k-points): 28 s on 4 vCPUs (AMD EPYC).", "r²SCAN single point with band energies, 2 runs (5 atoms, 384 k-points): 14 s (bands at 320 k-points) and 20 s (bands at 468 k-points) on 16 vCPUs.", "BoltzTraP2, band interpolation and Boltzmann transport, 2 runs (5 atoms, 3 bands): 8 s (172 irreducible k-points) and 9 s (468 irreducible k-points) on 4 vCPUs (AMD EPYC).", "Together these used 12 vCPU-minutes."]}}